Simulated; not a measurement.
{"material": "amorphous Co₇₈Si₁₁Zr₁₁", "nominal_atomic_percent": {"Co": 78.0, "Si": 11.0, "Zr": 11.0}, "how_its_cells_were_made": "The learned potential PET-OMat-S 1.0 cooled 4 melts of about 100 atoms (starting temperature 1700 to 2100 K) at 19 to 23 K/ps, with its pressure corrected to DFT's, to 45% of their starting temperature, and then to 300 K in a few ps. VASP, in r²SCAN at one k-point, with collinear spin from a ferromagnetic start, then relaxed each glass's atoms and volume at 0 K. So fast a quench leaves more disorder than a real glass has, and the composition may really crystallise or unmix.", "cell": "Number 1 of 4. One cell's values scatter about the glass's.", "atoms_in_the_cell": {"Co": 78, "Si": 11, "Zr": 11}, "structure": {"method": "A learned potential's quench, relaxed in r²SCAN by VASP.", "cubic_cell_side_angstrom": 10.669, "positions_angstrom": {"Co": [[10.39, 1.17, 5.75], [7.42, 3.79, 3.6], [7.81, 10.6, 1.96], [7.12, 7.93, 8.67], [8.38, 10.14, 5.78], [0.71, 1.42, 1.25], [3.95, 9.46, 6.27], [0.43, 10.35, 9.68], [2.3, 8.04, 7.04], [2.31, 5.09, 7.03], [3.54, 1.03, 7.03], [3.88, 7.04, 3.06], [0.1, 2.38, 3.54], [10.01, 0.1, 2.61], [4.98, 8.87, 4.27], [9.23, 5.17, 7.17], [4.79, 8.46, 8.16], [0.19, 9.4, 7.36], [8.56, 1.28, 4.1], [8.62, 8.88, 3.57], [4.39, 6.64, 0.86], [7.17, 10.13, 7.91], [6.85, 7.19, 4.66], [1.24, 1.02, 7.74], [4.95, 4.65, 7.73], [8.95, 5.33, 0.56], [5.42, 8.38, 10.37], [0.8, 8.01, 9.56], [4.64, 2.41, 1.22], [7.23, 9.84, 10.46], [5.67, 2.08, 7.51], [0.38, 3.1, 7.15], [6.69, 6.24, 7.08], [3.34, 9.23, 2.25], [9.0, 3.02, 8.17], [9.59, 4.48, 3.06], [5.8, 0.17, 6.2], [6.08, 3.26, 9.48], [1.92, 7.57, 1.0], [7.4, 6.98, 0.07], [1.78, 6.53, 3.44], [2.1, 5.33, 0.55], [6.38, 2.22, 5.11], [6.84, 1.63, 0.54], [0.13, 6.16, 1.66], [0.23, 2.14, 9.63], [9.27, 0.7, 0.15], [7.17, 3.84, 7.01], [5.87, 4.68, 5.32], [5.34, 10.57, 1.6], [4.97, 3.35, 3.52], [5.64, 6.05, 9.41], [8.65, 3.13, 10.41], [9.08, 9.23, 9.1], [0.8, 7.7, 5.36], [10.63, 3.59, 1.09], [2.39, 0.96, 9.97], [5.64, 5.69, 3.29], [6.72, 10.33, 4.04], [0.71, 8.64, 2.95], [3.72, 4.66, 2.1], [9.1, 3.21, 5.47], [7.81, 5.09, 9.09], [3.21, 4.59, 4.43], [9.39, 6.91, 9.06], [4.16, 3.14, 5.98], [1.95, 2.28, 5.46], [2.59, 2.55, 3.02], [2.59, 9.82, 8.37], [9.51, 0.66, 8.08], [3.26, 9.17, 10.5], [1.81, 10.38, 5.85], [1.54, 0.35, 3.56], [8.1, 6.31, 2.64], [2.36, 3.04, 0.56], [8.78, 2.38, 1.99], [1.4, 4.42, 2.69], [4.26, 4.4, 10.4]], "Si": [[7.92, 1.51, 6.62], [2.63, 8.75, 4.39], [0.57, 6.62, 7.46], [10.43, 9.68, 4.82], [3.1, 0.73, 1.48], [8.2, 5.36, 5.06], [6.51, 1.78, 2.77], [1.25, 9.82, 1.11], [7.56, 1.35, 9.13], [9.99, 6.99, 3.71], [6.29, 8.59, 6.33]], "Zr": [[9.45, 8.42, 1.0], [6.34, 8.18, 2.15], [6.54, 4.45, 1.19], [3.07, 6.6, 9.07], [4.13, 0.75, 4.12], [2.89, 3.12, 8.54], [8.94, 7.72, 6.39], [4.2, 6.63, 5.83], [0.52, 4.92, 5.22], [4.91, 0.45, 9.5], [0.21, 4.77, 9.4]]}}, "density": {"method": "The volume that VASP's r²SCAN gave after the learned potential's quench.", "known_error": "Against 31 measured amorphous metals it was 3% high on average, and its root-mean-square error in a change was 9%.", "g_per_cm3": 8.08}}